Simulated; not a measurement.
{"formula": "K3Bi2(PO4)3", "space_group": "C2/c", "property": "electric field gradients and quadrupole couplings", "method": {"name": "r²SCAN", "program": "dft", "known_error": "In our tests on 74 crystals, 83 quadrupole couplings of various elements lay typically 10% from the measured ones, and within 25% four times in five, though small ones can be far off."}, "notes": ["The gradients are for atoms at rest. Vzz is the tensor's principal value of largest size. A coupling is the size of eQVzz/h, for the isotope's tabulated quadrupole moment Q (Stone, IAEA, INDC(NDS)-0833, 2021, and for Bi arXiv:2503.19488). A site's number counts its element's sites in the structure's order. The gradients are calculated with harder PAW data than usual, which can change the gradients at elements other than Bi by about a tenth.", "Spin–orbit coupling is left out, which can move the gradients at and beside Bi. In our tests it moved some heavy elements' by next to nothing, and Bi's in Bi₂Se₃ by over half.", "The remaining notes are on the crystal's structure and ground state.", "With spin–orbit coupling a gap in r²SCAN is usually too narrow, so it needn't be nearer the real one than the gap without."], "caution": "Some of these results are doubtful; see the notes after them.", "values": {"sites": {"K1": {"Vzz_1e21_V_per_m2": 2.3, "asymmetry": 0.91, "isotope": "39K", "quadrupole_coupling_size_MHz": 3.36, "highest_NQR_line_MHz": 1.9}, "K2": {"Vzz_1e21_V_per_m2": -2.98, "asymmetry": 0.56, "isotope": "39K", "quadrupole_coupling_size_MHz": 4.35, "highest_NQR_line_MHz": 2.29}, "K3": {"Vzz_1e21_V_per_m2": -2.53, "asymmetry": 0.44, "isotope": "39K", "quadrupole_coupling_size_MHz": 3.68, "highest_NQR_line_MHz": 1.9}, "Bi": {"Vzz_1e21_V_per_m2": -17.0, "asymmetry": 0.47, "Vzz_axis": "at 49° to its shortest bond (to O)", "isotope": "209Bi", "quadrupole_coupling_size_MHz": 174, "highest_NQR_line_MHz": 28.5}, "P1": {"Vzz_1e21_V_per_m2": 1.79, "asymmetry": 0.8}, "P2": {"Vzz_1e21_V_per_m2": -1.77, "asymmetry": 0.7}, "O1": {"Vzz_1e21_V_per_m2": 10.2, "asymmetry": 0.35, "isotope": "17O", "quadrupole_coupling_size_MHz": 6.32, "highest_NQR_line_MHz": 1.85}, "O2": {"Vzz_1e21_V_per_m2": 8.78, "asymmetry": 0.27, "isotope": "17O", "quadrupole_coupling_size_MHz": 5.43, "highest_NQR_line_MHz": 1.61}, "O3": {"Vzz_1e21_V_per_m2": 7.81, "asymmetry": 0.13, "isotope": "17O", "quadrupole_coupling_size_MHz": 4.83, "highest_NQR_line_MHz": 1.45}, "O4": {"Vzz_1e21_V_per_m2": 8.53, "asymmetry": 0.58, "isotope": "17O", "quadrupole_coupling_size_MHz": 5.28, "highest_NQR_line_MHz": 1.5}, "O5": {"Vzz_1e21_V_per_m2": 7.98, "asymmetry": 0.3, "isotope": "17O", "quadrupole_coupling_size_MHz": 4.94, "highest_NQR_line_MHz": 1.46}, "O6": {"Vzz_1e21_V_per_m2": 9.29, "asymmetry": 0.58, "isotope": "17O", "quadrupole_coupling_size_MHz": 5.75, "highest_NQR_line_MHz": 1.63}}}, "structure": {"cell": {"a": 13.73, "b": 13.402, "c": 6.809, "beta": 114.71}, "sites": [["K", "4a", 0, 0, 0], ["K", "4e", 0, 0.224, 0.25], ["K", "4e", 0, 0.4833, 0.25], ["Bi", "8f", 0.238, 0.3554, 0.1688], ["P", "4e", 0, 0.7433, 0.25], ["P", "8f", 0.2409, 0.3933, 0.6373], ["O", "8f", 0.0661, 0.3277, 0.9419], ["O", "8f", 0.0702, 0.1901, 0.679], ["O", "8f", 0.1568, 0.0664, 0.3716], ["O", "8f", 0.1733, 0.338, 0.4215], ["O", "8f", 0.1717, 0.4774, 0.6663], ["O", "8f", 0.2313, 0.1814, 0.1707]], "relaxed_in": "r²SCAN", "starting_structure": "a measured one from the Crystallography Open Database"}, "ground_state": {"method": "r²SCAN", "program": "dft", "energy_above_hull_meV_per_atom": 0, "magnetic_order": "none"}, "notes_on_the_results": {"notes": ["By Löwdin's projections, Bi's p orbital along the axis of Vzz holds 0.51 electrons, and the two across it 0.47 each on average. These counts move charge from anions to cations, so they compare only between sites with like neighbours, and to about 0.03 electron. In our tests an imbalance of under 0.2 electron followed the gradient poorly.", "Where the asymmetry is near 1, Vzz's sign and axis say little.", "The remaining notes are on the crystal's structure and ground state.", "The ground state's band edges weren't searched for again with spin–orbit coupling, so its gap with that may be too wide.", "Without spin–orbit coupling, a wide gap in r²SCAN of an oxide of Bi is typically within about 10% of the measured edge of absorption."]}, "run_times": {"this_property": ["r²SCAN single point with electric field gradients (40 atoms, 75 k-points, 800 eV cutoff): 37 s on 16 vCPUs (AMD EPYC).", "r²SCAN single point (40 atoms, 75 k-points): 22 s on 16 vCPUs (AMD EPYC).", "Together these used 16 vCPU-minutes."]}}